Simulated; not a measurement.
{"formula": "KTlO2", "space_group": "R-3m", "property": "point defect", "of": {"defect": "Cl on O's site"}, "method": {"name": "HSE06 supercell at one k-point, with the atoms held where r²SCAN left them after a search in PBEsol, and corrected for its size", "program": "VASP 6.6.1, with our DFT code for the band gap and the permittivities, and pydefect 0.10.1 for the correction"}, "notes": ["Charges from +1 to −1 were calculated, in a supercell of 64 atoms whose images lie 10.0 Å apart. There, at one mean-value k-point, away from Γ, VASP relaxed ten defect structures with PBEsol, and then, with r²SCAN, the best at each charge that the defect held. A relaxation stops, often at its first step in the second functional, once it is predicted to gain under 4 meV more in the first or 8 meV in the second, and that gain is counted. One that runs out of steps may have up to 50 meV left. The size correction (after Kumagai and Oba) uses a static permittivity of 7.9 to 15.1 by axis.", "Only the nearest neighbours are listed, so longer bonds may be left out.", "A shallow level's depth isn't the hybrid's own, since the model takes its mass and permittivity from the study in r²SCAN.", "The remaining notes are on the crystal's structure and ground state.", "The gap in r²SCAN is typically 20 to 30% too narrow, by our tests."], "caution": "Some of these results are doubtful; see the notes after them.", "values": {"host_band_gap_eV": 2.08, "stable_charges": [1, 0], "further_charges_may_be_stable": true, "transition_levels": [{"charges": "+1/0", "above_valence_band_eV": 2.05, "below_conduction_band_eV": 0.03, "kind": "shallow donor"}]}, "structure": {"cell": {"a": 3.449, "c": 18.302}, "sites": [["K", "3a", 0, 0, 0], ["Tl", "3b", 0, 0, 0.5], ["O", "6c", 0, 0, 0.232]], "relaxed_in": "r²SCAN", "starting_structure": "a calculated one from the Materials Project"}, "ground_state": {"method": "r²SCAN", "program": "our DFT code", "energy_above_hull_meV_per_atom": 0, "magnetic_order": "none"}, "notes_on_the_results": {"notes": ["VASP then ran HSE06 on two of the defect's structures and on the perfect cell, with the atoms held. Those are the states that were stable in r²SCAN or might become so, and the hybrid hasn't tested any other charge. The valence-band top is the perfect cell's highest level, moved by r²SCAN's step from its k-point to the true top, and the gap of 2.1 eV is HSE06's by our DFT code. These values leave out spin–orbit coupling, which narrows the ground state's gap by 0.05 eV.", "As the Fermi level rises through the gap, the defect's charge goes from +1 to 0. (+1/0) is shallow: no deeper state of its electron was found, and a hydrogen-like model with a calculated band mass of 0.32 free-electron masses binds it by roughly 0.03 eV. No negative state was found to be stable in the gap.", "Counting from the valence-band top, the study from r²SCAN's energies, in the same gap, has (+1/0) shallow, about 0.03 eV from the conduction-band bottom by a hydrogen-like model.", "At a charge of +1, it has 3 Tl at 2.69 Å and 3 K at 2.75 Å, where O had 3 Tl at 2.32 Å and 3 K at 2.72 Å, and lies 0.3 Å off the site.", "In HSE06 some of the charge is in a band at a charge of 0, so that state is left out.", "At a charge of −1 the extra electrons spread widely from each of the search's usual starting structures that settled in PBEsol, whose conduction band lies too low. So four distorted starting structures were relaxed again at a k-point where that band lies 0.45 eV higher. None gave a settled structure with those electrons localised in the gap. A DX centre isn't ruled out.", "These further numbers aren't settled. A state at a charge of 0 isn't counted, since some of the charge is in a band. If it is counted, then by HSE06's own states, at +1 and 0, (+1/0) lies 0.62 eV inside the conduction band. The energy of so spread an electron depends on the cell. At its one k-point, the perfect crystal's lowest empty level lies 0.75 eV above the conduction-band bottom, and the electron gains up to 0.13 eV by exchange with itself."], "on_the_method": {"known_error": "Twenty donors' levels were 0.13 eV from measured ones on average, but the eight deeper than 0.1 eV were 0.3 off and the worst 1.2."}}, "run_times": {"this_property": ["Our DFT code, r²SCAN single point (4 atoms, 196 k-points): 5 s on 4 vCPUs (AMD EPYC).", "Our DFT code, HSE06 single point (4 atoms, 256 k-points): 10 s on 16 vCPUs (AMD EPYC).", "Our DFT code, r²SCAN single point with band energies (4 atoms, 432 k-points, bands at 4 k-points): 5 s on 4 vCPUs (AMD EPYC).", "Our DFT code, r²SCAN DFPT Γ-point phonons, permittivity and Born charges with their ground state (4 atoms, 432 k-points, further k-points of its own for the field's response): 13 s on 16 vCPUs (AMD EPYC).", "pydefect, finite-size charge corrections, 11 runs: 2 s each on 4 vCPUs, summing to 22 s.", "Its runs, timed or not, include those on the perfect crystal, and the semilocal search for the defect's structures."]}}